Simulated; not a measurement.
{"what": "Modifying a surface, as before an etch: added S, on bare Mo(110)", "coverage": "9 S atoms in the cell, which is 10.7 per nm², or 3/4 for each (1×1) cell of the unreconstructed face", "series": "The coverage changes, through 1, 3, 4, 6, 9 and 12 in the cell.", "method": "Plane-wave PAW DFT in our DFT code, with a smooth cutoff centred on 570 eV, a shifted 4×4 mesh, a dipole correction, and Gaussian smearing of 0.2 eV, extrapolated to zero. Slabs and gases were relaxed in r²SCAN+rVV10. RPBE and rev-vdW-DF2 are single points on the r²SCAN+rVV10 structures and lattice, and of those only rev-vdW-DF2 has dispersion. The cell keeps the untreated lattice, so a modified layer can be strained. Energies have no zero-point, thermal or spin–orbit terms, and none is a barrier. Each slab's energy had a search for lower electronic states, spin-polarised ones included. Each gas is the lowest of a few shapes, in each functional's own lowest spin, which needn't be the measured ground state.", "starting_surface": "Mo₆₀, over 83.9 Å². The slab was cut from the bulk crystal, with 5 atomic layers. The lowest 2 are held at the bulk's places.", "search": "Basin hopping with short anneals, on the learned potentials PET-MAD-XS and PET-MAD-S (1.6), which have no spin, tried 11,954 structures, with the added atoms on the surface, in its bonds and beneath it. The lowest structures at a lower coverage (repeated at other sites) were also tried here, first on a learned potential. The surface's own atoms could move, but none was added or lost. A structure didn't count if a molecule had come off, if two like added atoms had bonded, if one lay among the held atoms, or if it stood over 6 Å above the starting top. DFT calculated 16 of them and relaxed 3, with PET-MAD-S choosing the optimiser's steps. DFT ranked them without spin, apart from the few that had a search for lower states, and then tried 5 of the others again with spin. The lowest in this cell needn't be the real surface's form, nor one that it can reach.", "known_errors": "This kind's check against measurements passed for structures, and missed for energies and levels. In r²SCAN+rVV10, 25 bond lengths of adatoms on metals, Si and Ge were off by a mean 1.3% (0.03 Å), and the commonest site was right in all 30 layers, though for I on Ni(100) the lowest structure was a rebuilt one, and not the measured overlayer. It overbound H, O, Cl and I on metals by a mean 12% of the bond to the free atom (0.41 eV in 14 cases, against a mark of 8%), and by 28% in the four with a halogen. On those 14, rev-vdW-DF2 erred by 12% and RPBE by 5%. They take the lowest calculated coverage, which can be below the measured one. In r²SCAN+rVV10, eight changes of a work function, ionisation energy or electron affinity were off by a mean 38% (0.51 eV, against a mark of 25%), and 11 of 12 measured signs were right. The largest error was 87% (2.6 eV), for O on diamond, where the search found a rebuilt layer that the real surface needn't have. Against nine measured enthalpies of reactions among main-group gases, the bare electronic energies were off by a mean 2% (0.16 eV) in r²SCAN+rVV10, 8% in RPBE, 5% in rev-vdW-DF2 and 2% in HSE06. Against four of tungsten's fluorides, which also lack spin–orbit coupling, r²SCAN+rVV10 overbound by a mean 7% (0.9 eV). Removal energies haven't been checked against measurements, and aren't etch rates. They can jump by several eV between coverages, with how well the hole heals. Of about 1,600 whose remaining atoms another calculation also reached, a fifth were over 10% lower with the rest in its lowest known form. RPBE's removal energies can be far below the others'. In one test each on Si, TiN and HfO₂, relaxing the slabs in RPBE at its own volume raised them by 1, 5 and 19% (up to 0.65 eV), which closed under a fifth of that difference. A second search, twice as hard and from another seed, ended over 0.05 eV a cell above or below the first in 3 of 78 plain overlayers, and in 33 of 76 rebuilt layers. Those 33 differed by a median 3% of the mean reaction energy (0.04 eV), and four by over 10%. On the same structures and one k-point, VASP differed from our DFT code by a mean 0.7% in both 173 reaction energies (0.01 eV) and 100 removal energies (0.03 eV). We relaxed two coverages of F on this face again in r²SCAN+rVV10, on a slab with two more free layers. That moved their mean energies from F₂ by under 1%, and their changes of the work function by at most 0.07 eV (3%).", "lowest_structure_in_r²SCAN+rVV10": "The added atoms lie on the surface, and break none of its back bonds.", "reaction_energies_eV (negative is downhill)": [{"reaction": "1/2 S₂(g) → S(surface)", "mean_from_the_starting_surface": {"r²SCAN+rVV10": -3.23, "RPBE": -2.52, "rev-vdW-DF2": -3.11}, "methods_on_its_sign": "they agree", "mean_from_6_to_9_in_the_cell": {"r²SCAN+rVV10": -2.04, "RPBE": -1.33, "rev-vdW-DF2": -2.07}}, {"reaction": "S(g) → S(surface)", "mean_from_the_starting_surface": {"r²SCAN+rVV10": -5.65, "RPBE": -4.86, "rev-vdW-DF2": -5.57}, "methods_on_its_sign": "they agree"}, {"reaction": "H₂S(g) → S(surface) + H₂(g)", "mean_from_the_starting_surface": {"r²SCAN+rVV10": -2.41, "RPBE": -1.75, "rev-vdW-DF2": -2.34}, "methods_on_its_sign": "they agree"}], "taking_off_an_atom": {"about": "The energy to take one atom of the surface into the gas, alone or with ligands from within 5 Å. PET-MAD-S ranked up to 12 unlike atoms that have enough within that reach, mostly with only their own and the nearest others, and DFT relaxed what the easiest of those left behind. That had no further search, so each value is an upper bound on its reaction's energy in this cell. A lone atom was taken from a modified site. Bonds and moves are net changes, since a like atom can drop into the hole. Only these products were tried.", "from_this_surface": [{"leaves_as": "Mo(g)", "its_unpaired_electrons_in_r²SCAN+rVV10": 6, "energy_eV": {"r²SCAN+rVV10": 5.88, "RPBE": 5.31, "rev-vdW-DF2": 6.62}, "methods_on_the_sign": "they agree", "bonds_cut": {"Mo–Mo": 6, "Mo–S": 3}, "net_bonds_gained_by_the_rest": {"Mo–S": 6, "Mo–Mo": -1}, "atoms_tried": 7, "largest_move_of_the_rest_Å": 2.6}], "from_the_starting_surface": [{"leaves_as": "Mo(g)", "its_unpaired_electrons_in_r²SCAN+rVV10": 6, "energy_eV": {"r²SCAN+rVV10": 7.62, "RPBE": 7.07, "rev-vdW-DF2": 8.24}, "methods_on_the_sign": "they agree", "bonds_cut": {"Mo–Mo": 6}, "atoms_tried": 1, "largest_move_of_the_rest_Å": 0.08}]}, "the_modified_layer": {"about": "All in r²SCAN+rVV10, as means over each group. For the surface's own atoms, two numbers are the values before and after the modification. Bonds are judged by distance. A back bond joins two of the starting surface's atoms, other than H and terminal groups, and counts as broken once it's 25% longer or another atom has gone into it. ICOHP (more negative for a stronger covalent bond, and not a bond energy) and the bond order ICOBI come from our DFT code's own, still provisional projection, and compare only between bonds of the same elements. Bader's charges are left out where their basins are in doubt. Löwdin's depend on the projection, and show only trends.", "added_atoms": [{"atoms": "4 S, bonded to 3 Mo", "height_over_those_Å": 1.7, "Bader_charge_e": -0.66, "Löwdin_charge_e": -0.15, "S–Mo": {"length_Å": 2.378, "range_Å": [2.33, 2.41], "ICOHP_eV": -3.33, "ICOBI": 0.59}}, {"atoms": "3 S, bonded to 3 Mo", "height_over_those_Å": 1.66, "Bader_charge_e": -0.63, "Löwdin_charge_e": -0.11, "S–Mo": {"length_Å": 2.372, "ICOHP_eV": -3.35, "ICOBI": 0.6}}, {"atoms": "2 S, bonded to 4 Mo", "height_over_those_Å": 1.65, "Bader_charge_e": -0.73, "Löwdin_charge_e": -0.2, "S–Mo": {"length_Å": 2.498, "range_Å": [2.38, 2.63], "ICOHP_eV": -2.59, "ICOBI": 0.43}}], "lowest_and_highest_added_atom_over_the_starting_top_Å": [1.7, 1.93], "mean_distance_to_the_nearest_like_added_atom_Å": {"S": 2.94}, "the_surface's_atoms": [{"atoms": "7 Mo, bonded to 2 S of the added atoms", "rise_Å": 0.04, "Bader_charge_e": [-0.07, 0.38], "change_of_Löwdin_charge_e": 0.18, "back_bonds_an_atom": {"before": 6.0, "kept": 6.0}, "kept_back_bonds": {"to": "Mo", "length_Å": [2.695, 2.687], "ICOHP_eV": [-2.27, -2.09], "ICOBI": [0.627, 0.513]}}, {"atoms": "5 Mo, bonded to 3 S of the added atoms", "rise_Å": 0.26, "Bader_charge_e": [-0.07, 0.61], "change_of_Löwdin_charge_e": 0.21, "back_bonds_an_atom": {"before": 6.0, "kept": 6.0, "new": {"Mo": 0.8}}, "kept_back_bonds": {"to": "Mo", "length_Å": [2.695, 2.817], "ICOHP_eV": [-2.27, -1.64], "ICOBI": [0.627, 0.402]}}], "broken_back_bonds_in_the_cell": 0}, "levels_eV": {"work_function_before_and_after": {"r²SCAN+rVV10": [4.66, 5.25], "RPBE": [4.38, 4.98], "rev-vdW-DF2": [4.78, 5.29]}, "its_change": {"r²SCAN+rVV10": 0.59, "RPBE": 0.6, "rev-vdW-DF2": 0.51}}, "other_structures": {"others_that_r²SCAN+rVV10_relaxed_to_within_0.01_to_0.2_eV_a_cell": 0, "some_with_other_sites_or_bonds (which needn't be the next lowest)": [{"r²SCAN+rVV10_energy_above_this_one_eV_a_cell": 0.98, "added_atoms": "4 S bonded to 3 Mo; 4 S bonded to 4 Mo; 1 S bonded to 5 Mo, with at least one of those over 0.6 Å above it. Broken bonds of the surface's own: 3."}]}, "structure": {"about": "Relaxed in r²SCAN+rVV10, in Cartesian Å, and without its 36 deepest atoms.", "cell": [[10.428, 0.0, 0.0], [-3.792, 8.044, 0.0], [0.0, 0.0, 28.0]], "added": ["S -0.22 0.47 12.73", "S 7.66 2.22 12.71", "S 0.05 3.55 12.71", "S 2.52 1.81 12.66", "S 3.64 7.26 12.66", "S 4.95 0.53 12.63", "S 3.07 4.57 12.63", "S -1.34 6.57 12.51", "S 6.21 5.22 12.51"], "others": ["Mo -0.96 2.05 11.12", "Mo 6.71 0.77 11.05", "Mo 1.78 3.35 11.05", "Mo 1.45 0.47 11.04", "Mo 5.35 7.23 11.04", "Mo 4.16 1.95 10.91", "Mo 2.48 6.07 10.91", "Mo 0.18 7.34 10.84", "Mo 4.65 4.54 10.84", "Mo -0.49 4.80 10.82", "Mo 7.04 3.44 10.82", "Mo -2.80 5.94 10.73", "Mo 0.48 2.63 8.73", "Mo 8.09 1.31 8.73", "Mo 2.85 1.34 8.71", "Mo 3.79 6.70 8.71", "Mo 0.00 0.01 8.70", "Mo 8.55 3.98 8.68", "Mo 0.95 5.33 8.67", "Mo 5.71 2.66 8.67", "Mo 5.25 0.00 8.65", "Mo 3.29 4.00 8.65", "Mo 6.14 5.36 8.58", "Mo -1.41 6.72 8.58"]}, "run_times": ["r²SCAN+rVV10 relaxation of the starting surface in our DFT code, with other functionals' single points (60 atoms): 2,404 s on 16 vCPUs (AMD EPYC).", "r²SCAN+rVV10 relaxations of a gas in our DFT code, with other functionals' single points, 5 runs (1 to 3 atoms): 29 to 924 s each on 8 vCPUs (AMD EPYC).", "relaxations with the treatment undone, on the learned potential PET-MAD-S (1.6): 30 s on 32 vCPUs (Intel Xeon).", "r²SCAN+rVV10 relaxations of the surfaces that products leave behind, in our DFT code, with other functionals' single points, 2 runs (59 to 68 atoms): 1,392 to 2,109 s each on 32 vCPUs (AMD EPYC, Intel Xeon).", "basin hopping on the learned potentials PET-MAD-XS and PET-MAD-S (1.6), 2 runs (69 atoms): 701 to 772 s each on 16 vCPUs (AMD EPYC).", "r²SCAN+rVV10 relaxations of a coverage's candidates in our DFT code, with other functionals' single points, 2 runs (69 atoms): 2,657 to 3,912 s each on 32 vCPUs (AMD EPYC, Intel Xeon).", "relaxations with a learned potential, and not DFT (69 atoms): 1 s on one shared H100."]}